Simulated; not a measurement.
{"formula": "NaGe", "space_group": "P2_1/c", "property": "refractive index and optical absorption", "method": {"name": "r²SCAN by independent particles, moved to HSE06's gap, without excitons, local fields, phonons or spin–orbit coupling", "program": "dft", "known_error": "In our tests on 54 crystals with direct gaps over 1.2 eV, it missed the refractive index measured below the gap by 3% on average, while Abbe numbers were about a quarter too high, and absorption near the edge was often only half the measured."}, "notes": ["The onsets share the error of HSE06's gap. In our tests on 150 semiconductors to which it gave 1 to 4 eV, HSE06 missed the measured gap by 0.3 eV on average, and was up to about 1 eV too narrow in ionic ones.", "The remaining notes are on the crystal's structure and ground state.", "The gap in r²SCAN is typically 20 to 30% too narrow, by our tests."], "values": {"refractive_index_at_long_wavelengths": 3.25, "electronic_permittivity": 10.6, "refractive_index_at_589_nm": 4.37, "refractive_index_at_589_nm_by_polarisation": {"along b": 4.19, "at 21° from a": 4.26, "at 47° from c": 4.65}, "birefringence_at_long_wavelengths": 0.054, "birefringence_at_589_nm": 0.464, "abbe_number": null, "onset_of_direct_absorption_at_1_per_μm_eV": 1.51, "onset_above_band_gap_eV": 0.28, "onset_of_direct_absorption_at_10_per_μm_eV": 1.83, "direct_absorption_at_589_nm_per_μm": 23, "efficiency_of_an_ideal_solar_cell_0.5_μm_thick_by_direct_absorption_percent": 26.5}, "structure": {"cell": {"a": 11.763, "b": 6.643, "c": 11.418, "beta": 115.79}, "sites": [["Na", "4e", 0.0931, 0.0697, 0.2332], ["Na", "4e", 0.1409, 0.6446, 0.0502], ["Na", "4e", 0.3955, 0.6874, 0.8969], ["Na", "4e", 0.394, 0.163, 0.7637], ["Ge", "4e", 0.1248, 0.1824, 0.9938], ["Ge", "4e", 0.1946, 0.516, 0.3463], ["Ge", "4e", 0.3261, 0.5329, 0.595], ["Ge", "4e", 0.3225, 0.2073, 0.4753]], "relaxed_in": "r²SCAN", "starting_structure": "a calculated one from the Materials Project"}, "ground_state": {"method": "r²SCAN", "program": "dft", "energy_above_hull_meV_per_atom": 0, "magnetic_order": "none"}, "notes_on_the_results": {"notes": ["Every transition is moved up by 0.10 eV, which makes the least direct gap 1.24 eV, as in HSE06. That is also its band gap.", "The transition across r²SCAN's least direct gap, at Γ, is forbidden or nearly so: its Kane energy 2|p|²/m is under 0.01 eV. The first transition at that point whose mean Kane energy is 1 eV or more lies 0.11 eV higher.", "Some polarisation reaches 1 per μm at 1.37 eV, and at 1.62 eV all of them do, a spread of 0.25 eV. The first polarisation lies at 11° from a and the last at 44° from c, 83° apart.", "Up to 8 eV, the mean ε₂, smoothed by 0.1 eV, has a peak of 17 at 2.7 eV.", "Light of 589 nm lies above the direct gap, so the index there is the real part of a complex one, which we haven't tested and which can change fast with the wavelength. The mean index doesn't rise from 656 nm to 486, where it is 4.29 and 4.14, so it has no Abbe number.", "Sunlight (AM1.5G) offers 38.2 mA/cm² above the band gap of 1.24 eV, of which a film 500 nm thick on a mirror, with no reflection at its front, absorbs 30.8. With only the radiative loss of a perfect absorber with that gap, a film's efficiency would be 26.5%."]}, "run_times": {"this_property": ["HSE06 single point with band energies (32 atoms, 12 k-points, bands at 9 k-points): 42 s on 32 vCPUs (AMD EPYC).", "r²SCAN single point with independent-particle optics (32 atoms, 24 k-points, 12-point k-mesh for the optics, 330 bands, k·p interpolation between the k-points): 60 s on 16 vCPUs (AMD EPYC).", "r²SCAN single point with independent-particle optics (32 atoms, 24 k-points, 1 k-point for the optics, 48 empty bands): 26 s on 16 vCPUs (AMD EPYC).", "Together these used 45 vCPU-minutes."]}}